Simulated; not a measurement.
{"formula": "SrZrO3", "space_group": "P4mm", "property": "Bader charges", "method": {"name": "r²SCAN, with Bader's analysis of the density", "program": "our DFT code", "known_error": "In our tests on over 100 crystals, our DFT code's and VASP's mean charges of an element differed by 0.01 e in the median, and by about 0.3 e at most, in perchlorates, where our DFT code's match a calculation with all the electrons."}, "notes": ["A Bader charge is not an oxidation state: in a salt it's usually smaller, and in an alloy it also counts how the atoms share the space.", "Our own script averages the atoms' charges, and gives any maximum of the density on a bond between two like atoms of a non-metal or metalloid to those atoms.", "The remaining notes are on the crystal's structure and ground state.", "The gap in r²SCAN is typically 20 to 30% too narrow, by our tests."], "structure": {"cell": {"a": 4.138, "c": 4.184}, "sites": [["Sr", "1a", 0, 0, 0], ["Zr", "1b", 0.5, 0.5, 0.4603], ["O", "1b", 0.5, 0.5, 0.9435], ["O", "2c", 0.5, 0, 0.4211]], "relaxed_in": "r²SCAN", "starting_structure": "a calculated one from the Materials Project"}, "values": {"mean_charges_e": {"Sr": 1.64, "Zr": 2.65, "O": -1.43}, "mean_basin_volumes_Å3": {"Sr": 17.6, "Zr": 9.7, "O": 14.8}}, "ground_state": {"method": "r²SCAN", "program": "our DFT code", "energy_above_hull_meV_per_atom": 49, "magnetic_order": "none"}, "notes_on_the_results": {"notes": ["The remaining notes are on the crystal's structure and ground state.", "The crystal lies 49 meV per atom above another structure of this formula, a measured one (COD 1528398) in space group Pnma."]}, "run_times": {"this_property": ["Our DFT code, r²SCAN single point with Bader charges (5 atoms, 588 k-points): 7 s on 4 vCPUs (AMD EPYC)."]}}